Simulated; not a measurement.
{"formula": "La2BiCuSe5", "space_group": "Cmc2_1", "property": "Bader charges", "method": {"name": "r²SCAN+rVV10, with Bader's analysis of the density", "program": "our DFT code", "known_error": "In our tests on over 100 crystals, our DFT code's and VASP's mean charges of an element differed by 0.01 e in the median, and by about 0.3 e at most, in perchlorates, where our DFT code's match a calculation with all the electrons."}, "notes": ["Sites are numbered by element in the order of the structure's list, and are given only where an element's atoms differ by 0.05 e or more.", "A Bader charge is not an oxidation state: in a salt it's usually smaller, and in an alloy it also counts how the atoms share the space.", "Our own script averages the atoms' charges, and gives any maximum of the density on a bond between two like atoms of a non-metal or metalloid to those atoms.", "The values leave out spin–orbit coupling.", "The remaining notes are on the crystal's structure and ground state.", "The ground state's band edges weren't searched for again with spin–orbit coupling, so its gap with that may be too wide. The ground state's two gaps alone don't show whether spin–orbit coupling has inverted the bands.", "r²SCAN+rVV10 puts Cu's and Ag's filled d levels too high, so such a compound's gap is typically 0.6 to 1.1 eV too narrow, and can close.", "With spin–orbit coupling a gap in r²SCAN+rVV10 is usually too narrow, unless the bands are inverted, so it needn't be nearer the real one than the gap without."], "values": {"mean_charges_e": {"La": 1.83, "Bi": 1.14, "Cu": 0.35, "Se": -1.03}, "charges_of_unlike_sites_e": {"Se1": -0.9, "Se2": -0.99, "Se3": -1.0, "Se4": -1.14, "Se5": -1.12}, "mean_basin_volumes_Å3": {"La": 21.7, "Bi": 23.2, "Cu": 14.5, "Se": 29.1}}, "structure": {"cell": {"a": 4.146, "b": 17.677, "c": 12.364}, "sites": [["La", "4a", 0, 0.1154, 0], ["La", "4a", 0, 0.1157, 0.3782], ["Bi", "4a", 0, 0.1867, 0.6845], ["Cu", "4a", 0, 0.4971, 0.7002], ["Se", "4a", 0, 0.0353, 0.6198], ["Se", "4a", 0, 0.2943, 0.0215], ["Se", "4a", 0, 0.297, 0.3534], ["Se", "4a", 0, 0.3553, 0.6859], ["Se", "4a", 0, 0.4926, 0.3939]], "relaxed_in": "r²SCAN+rVV10", "starting_structure": "a calculated one from the Alexandria database"}, "ground_state": {"method": "r²SCAN+rVV10", "program": "our DFT code", "energy_above_hull_meV_per_atom": 13, "magnetic_order": "none"}, "run_times": {"this_property": ["Our DFT code, r²SCAN+rVV10 single point with Bader charges (18 atoms, 120 k-points): 34 s on 16 vCPUs (AMD EPYC)."]}}